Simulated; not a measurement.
{"formula": "AgAuSn3", "space_group": "C2/c", "property": "Mössbauer parameters", "of": {"nucleus": "119Sn"}, "method": {"name": "r²SCAN", "program": "dft", "known_error": "In our tests its isomer shifts missed 27 measured ones by 0.12 mm/s on average, and its splittings were typically a quarter off, and too large for tin(II)."}, "notes": ["The parameters are for atoms at rest. Velocities are for the γ ray of 23.87 keV. The splitting has the sign of eQVzz, for the excited level's tabulated quadrupole moment Q of −132 mb (Stone, IAEA, INDC(NDS)-0833, 2021). A site's number counts its element's sites in the structure's order.", "The isomer shift is against CaSnO₃ or SnO₂, from the density at the nucleus by a straight line that is fitted to the measured shifts of 27 sites. How well it ranks similar crystals hasn't been tested.", "Spin–orbit coupling is left out, which can move the gradients at and beside Au and Sn. In our tests it moved some heavy elements' by next to nothing, and Bi's in Bi₂Se₃ by over half.", "The remaining notes are on the crystal's structure and ground state.", "r²SCAN puts grey tin, the reference for Sn, about 0.1 eV per atom too far below white tin, the metal (against the real difference in Mehl et al., arXiv:2010.07168). So a metal's formation energy can be about 0.1 eV too high for each Sn atom, as our fit to measured intermetallics also finds, with a wide scatter. That changes its energy above the hull only where elemental Sn is a competing phase."], "structure": {"cell": {"a": 12.268, "b": 6.647, "c": 11.925, "beta": 103.58}, "sites": [["Ag", "8f", 0.1363, 0.0543, 0.6405], ["Au", "4c", 0.25, 0.25, 0], ["Au", "4e", 0, 0.2438, 0.25], ["Sn", "8f", 0.026, 0.2829, 0.0188], ["Sn", "8f", 0.1329, 0.3956, 0.7831], ["Sn", "8f", 0.2076, 0.1164, 0.3843]], "relaxed_in": "r²SCAN", "starting_structure": "a calculated one from the Alexandria database"}, "values": {"sites": {"Sn1": {"isomer_shift_mm_per_s": 2.37, "quadrupole_splitting_mm_per_s": 0.61, "Vzz_1e21_V_per_m2": -6.91, "asymmetry": 0.65, "Vzz_axis": "towards a neighbouring Ag"}, "Sn2": {"isomer_shift_mm_per_s": 2.53, "quadrupole_splitting_mm_per_s": 0.3, "Vzz_1e21_V_per_m2": -3.48, "asymmetry": 0.55, "Vzz_axis": "at 53° to its shortest bond (to Au)"}, "Sn3": {"isomer_shift_mm_per_s": 2.52, "quadrupole_splitting_mm_per_s": 0.58, "Vzz_1e21_V_per_m2": -6.47, "asymmetry": 0.74, "Vzz_axis": "at 32° to its shortest bond (to Au)"}}, "mean_isomer_shift_mm_per_s": 2.47}, "ground_state": {"method": "r²SCAN", "program": "dft", "energy_above_hull_meV_per_atom": 80, "magnetic_order": "none"}, "notes_on_the_results": {"notes": ["At Sn2, a coarser mesh of k-points changes the quadrupole splitting by 0.02 mm/s.", "By Löwdin's projections, Sn1's valence shell holds 1.63 s and 2.67 p electrons, of which the p orbital along the axis of Vzz holds 0.93 electrons, and the two across it 0.87 each on average; Sn2's valence shell holds 1.66 s and 2.56 p electrons, of which the p orbital along the axis of Vzz holds 0.89 electrons, and the two across it 0.84 each on average; Sn3's valence shell holds 1.67 s and 2.59 p electrons, of which the p orbital along the axis of Vzz holds 0.93 electrons, and the two across it 0.83 each on average. These counts move charge from anions to cations, so they compare only between sites with like neighbours, and to about 0.03 electron. In our tests an imbalance of under 0.2 electron followed the gradient poorly. In a few test crystals an s electron was worth about +3.6 mm/s of shift, and a p electron −0.4."]}, "run_times": {"this_property": ["r²SCAN single point with electric field gradients, 2 runs (20 atoms): 49 s (192 k-points) and 72 s (420 k-points) on 16 vCPUs (Intel Xeon).", "r²SCAN single point (20 atoms, 192 k-points): 62 s on 16 vCPUs (Intel Xeon).", "Together these used 49 vCPU-minutes."]}}